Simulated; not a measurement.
{"formula": "NiSnAs", "space_group": "P2_1/c", "property": "Bader charges", "method": {"name": "r²SCAN, with Bader's analysis of the density", "program": "our DFT code", "known_error": "In our tests on over 100 crystals, our DFT code's and VASP's mean charges of an element differed by 0.01 e in the median, and by about 0.3 e at most, in perchlorates, where our DFT code's match a calculation with all the electrons."}, "notes": ["A Bader charge is not an oxidation state: in a salt it's usually smaller, and in an alloy it also counts how the atoms share the space.", "Our own script averages the atoms' charges, and gives any maximum of the density on a bond between two like atoms of a non-metal or metalloid to those atoms.", "Electrons between the atoms, as in an electride, count as an atom's unless the density has a maximum there.", "The values leave out spin–orbit coupling."], "structure": {"cell": {"a": 6.27, "b": 6.205, "c": 6.296, "beta": 117.91}, "sites": [["Ni", "4e", 0.2076, 0.0149, 0.2088], ["Sn", "4e", 0.3456, 0.6376, 0.1397], ["As", "4e", 0.1533, 0.1384, 0.8351]], "relaxed_in": "r²SCAN", "starting_structure": "a calculated one from the Alexandria database"}, "values": {"mean_charges_e": {"Ni": -0.21, "Sn": 0.57, "As": -0.36}, "mean_basin_volumes_Å3": {"Ni": 13.1, "Sn": 20.7, "As": 20.3}}, "ground_state": {"method": "r²SCAN", "program": "our DFT code", "energy_above_hull_meV_per_atom": 0, "magnetic_order": "none"}, "run_times": {"this_property": ["Our DFT code, r²SCAN single point with Bader charges (12 atoms, 384 k-points): 24 s on 16 vCPUs (AMD EPYC)."]}}